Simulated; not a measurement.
{"formula": "Sc3Co2", "space_group": "C2/m", "property": "Bader charges", "method": {"name": "r²SCAN, with Bader's analysis of the density", "program": "our DFT code", "known_error": "In our tests on over 100 crystals, our DFT code's and VASP's mean charges of an element differed by 0.01 e in the median, and by about 0.3 e at most, in perchlorates, where our DFT code's match a calculation with all the electrons."}, "notes": ["Sites are numbered by element in the order of the structure's list, and are given only where an element's atoms differ by 0.05 e or more.", "A Bader charge is not an oxidation state: in a salt it's usually smaller, and in an alloy it also counts how the atoms share the space.", "Our own script averages the atoms' charges, and gives any maximum of the density on a bond between two like atoms of a non-metal or metalloid to those atoms.", "Electrons between the atoms, as in an electride, count as an atom's unless the density has a maximum there.", "The remaining notes are on the crystal's structure and ground state.", "r²SCAN puts the magnetic metals Cr, Fe and Co too low in energy beside many of their compounds, so one that has been made can seem unstable, most of all where that element is among its competing phases.", "r²SCAN can give a metal moments that are too large, or that the real one lacks, and can choose the wrong order."], "values": {"mean_charges_e": {"Sc": 1.28, "Co": -1.93}, "charges_of_unlike_sites_e": {"Sc1": 1.12, "Sc2": 1.33, "Sc3": 1.4, "Co1": -1.76, "Co2": -2.09}, "mean_basin_volumes_Å3": {"Sc": 13.4, "Co": 25.1}}, "structure": {"cell": {"a": 13.387, "b": 3.32, "c": 8.797, "beta": 112.29}, "sites": [["Sc", "4i", 0.1009, 0, 0.1933], ["Sc", "4i", 0.36, 0, 0.108], ["Sc", "4i", 0.3642, 0, 0.4705], ["Co", "4i", 0.0265, 0, 0.6551], ["Co", "4i", 0.2467, 0, 0.7765]], "relaxed_in": "r²SCAN", "starting_structure": "a calculated one, made by putting other elements into a structure from the Materials Project or the Crystallography Open Database and relaxing it with the learned potential PET-OMat"}, "ground_state": {"method": "r²SCAN", "program": "our DFT code", "energy_above_hull_meV_per_atom": 105, "magnetic_order": "antiferromagnetic"}, "run_times": {"this_property": ["Our DFT code, r²SCAN single point with Bader charges (10 atoms, 480 k-points, spin-polarised): 1.9 min on 16 vCPUs (AMD EPYC)."]}}